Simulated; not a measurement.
{"formula": "Cs2KGdI6", "space_group": "Fm-3m", "property": "Mössbauer parameters", "of": {"nucleus": "155Gd"}, "method": {"name": "r²SCAN+rVV10", "program": "dft", "known_error": "In our tests its isomer shifts missed 17 measured ones by 0.02 mm/s on average, of a range of 0.7."}, "notes": ["The parameters are for atoms at rest. Velocities are for the γ ray of 86.5 keV.", "The isomer shift is against a source in SmPd₃, from the density at the nucleus by a straight line that is fitted to the measured shifts of 17 sites. Thirteen of those sites are in closely related silicides, and none is in an oxide.", "The values leave out spin–orbit coupling.", "The remaining notes are on the crystal's structure and ground state.", "The gap of a halide in r²SCAN+rVV10 is typically 25 to 35% too narrow, by our tests.", "With spin–orbit coupling a gap in r²SCAN+rVV10 is usually too narrow, so it needn't be nearer the real one than the gap without.", "r²SCAN+rVV10 can choose the wrong magnetic order, or give one to a crystal that really has none."], "caution": "The crystal's structure or ground state is in some doubt; see the notes after the results.", "values": {"sites": {"Gd": {"isomer_shift_mm_per_s": 0.52, "quadrupole_coupling_mm_per_s": 0}}}, "structure": {"cell": {"a": 12.562}, "sites": [["Cs", "8c", 0.25, 0.25, 0.25], ["K", "4a", 0, 0, 0], ["Gd", "4b", 0.5, 0.5, 0.5], ["I", "24e", 0.2599, 0, 0]], "relaxed_in": "r²SCAN+rVV10", "starting_structure": "a guess, made by putting other elements into another crystal's structure, and relaxing or resizing it with learned potentials"}, "ground_state": {"method": "r²SCAN+rVV10", "program": "dft", "energy_above_hull_meV_per_atom": 49, "magnetic_order": "ferromagnetic", "kind_of_order_is_decided_in_this_method": false}, "notes_on_the_results": {"notes": ["No hyperfine field is given, since in our tests at Eu and Gd its contact part was 3 to 8 times the whole measured field.", "The remaining notes are on the crystal's structure and ground state.", "The magnetic order is undecided, since the lowest states are too close to rank with confidence. The spins lie 8.9 Å or more apart and hardly couple, so they would be paramagnetic at all but the lowest temperatures."]}, "run_times": {"this_property": ["r²SCAN+rVV10 single point with electric field gradients (10 atoms, 128 k-points, spin-polarised): 1.9 min on 4 vCPUs (Intel Xeon)."]}}